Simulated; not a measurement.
{"formula": "OsB2", "space_group": "Pmmn", "property": "the elastic constants, and the bulk, shear and Young's moduli, in a hybrid", "method": {"name": "small strains in a hybrid, starting from the crystal as relaxed in HSEsol", "program": "dft", "run_in": "HSEsol", "as_run": ["The DFT code strained the relaxed crystal in HSEsol. Its stresses are corrected for a coarse k-mesh by runs of r²SCAN. r²SCAN has next to no gap there, so a second coarse mesh checks that correction."], "in_general": "The crystal is strained slightly along each independent direction, in the hybrid that relaxed it and its own magnetic order. Each cell's atoms are relaxed on a coarse k-mesh, and r²SCAN's change of stress on a fine one corrects for that, except in a magnetic or correlated insulator, or where a strain nearly closes r²SCAN's gap. The moduli are Hill's means at 0 K. The DFT code relaxes the crystal and each strained cell's atoms, and gives the stresses. Our own scripts combine them and fit the constants.", "caveats": ["Those differ slightly, which adds to the error of any difference between the runs, and can by itself fail a check."]}, "caution": "Some of these results are doubtful; see the notes after them.", "structure": {"origin_choice": 2, "cell": {"a": 2.841, "b": 4.651, "c": 4.052}, "sites": [["Os", "2a", 0.25, 0.25, 0.1555], ["B", "4e", 0.25, 0.0552, 0.6393]], "relaxed_in": "HSEsol", "starting_structure": "a measured one from the Crystallography Open Database"}, "values": {"bulk_modulus_in_GPa": 350, "shear_modulus_in_GPa": 188, "Young's_modulus_in_GPa": 479}, "notes_on_the_results": {"notes": ["The DFT code strained the relaxed crystal in HSEsol. Its stresses are corrected for a coarse k-mesh by runs of r²SCAN. r²SCAN has next to no gap there, so a second coarse mesh checks that correction.", "Elastic constants in GPa (atoms relaxed under strains of about 2%, x along a and y in the plane of a and b): C₁₁ = 626, C₁₂ = 193, C₁₃ = 135, C₂₂ = 645, C₂₃ = 196, C₃₃ = 853, C₄₄ = 223, C₅₅ = 76.3, C₆₆ = 217.", "A polycrystal, by Hill's mean: bulk modulus 350 GPa, shear modulus 188 GPa, Young's modulus 479 GPa, Poisson's ratio 0.27.", "A strain moves atoms by up to 0.06 Å, so a constant may depend on the strain's size.", "With 350 k-points on the coarse mesh in place of 250, the bulk and shear moduli are 350 and 188 GPa, and single strains' stiffnesses move by up to 2%.", "Held at HSEsol's lattice and not its own, and with its atoms relaxed, r²SCAN gives a bulk modulus of 359 GPa and a shear modulus of 195 GPa."], "on_the_method": {"caveats": ["With 350 k-points on the coarse mesh in place of 250, the bulk and shear moduli are 350 and 188 GPa, and single strains' stiffnesses move by up to 2%."]}}, "run_times": {"this_calculation": ["r²SCAN relaxation in a fixed cell for the elastic constants, 7 runs (6 atoms, 6,120 k-points): from 29 s (4 steps) to 1.8 min (5 steps) on 16 vCPUs (AMD EPYC), summing to 6.2 min.", "HSEsol relaxation in a fixed cell for the elastic constants, 6 runs (6 atoms, 250 k-points): from 51 s (4 steps) to 3.0 min (3 steps) on 16 vCPUs (AMD EPYC), summing to 8.1 min.", "r²SCAN single point for the elastic constants, 12 runs (6 atoms): from 4 s (250 k-points) to 7 s (350 k-points) on 4 vCPUs (AMD EPYC), summing to 68 s.", "r²SCAN single point for the elastic constants, 6 runs (6 atoms, 6,120 k-points): 8 to 17 s each on 16 vCPUs (AMD EPYC), summing to 60 s.", "HSEsol single point for the elastic constants, 6 runs (6 atoms, 350 k-points): 24 to 90 s each on 16 vCPUs (AMD EPYC), summing to 4.0 min.", "Together these used 5.2 vCPU-hours."]}}